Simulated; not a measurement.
{"film": "amorphous In–Ga oxide (In:Ga = 2:1)", "defect": "an oxygen vacancy", "method": "Plane-wave PAW DFT in VASP 6.6.1, with the potentials In_d, Ga_d_GW, Zn, O and H, at 450 eV, in a periodic amorphous cell of about 72 metal atoms, made self-consistent at the one k-point (¼, ¼, ¼). Each run begins with a rough one in PBEsol, which in a charged cell gives a BRMIX warning, as it starts from neutral atoms. Every run is a single point at a structure that r²SCAN relaxed in our DFT code, in a cell that a learned potential had quenched. A defect's structure is a minimum from a search about one site. It needn't be the lowest there, nor its charge the stable one. The cell has one defect for about 100 O, and a uniform background cancels any charge. Its O are matched to the perfect film's by the least movement, which also names any vacant site, and a distance from the defect is from the nearest of that site and its H. r²SCAN and LAK are meta-GGAs, and HSE06 is a screened hybrid. A quadrupole coupling, as NMR sees it, is C_Q = eQV_zz/h, where V_zz is the largest principal value in size of the electric field gradient at the nucleus, with the atoms at rest and no spin. η is that tensor's asymmetry, from 0 to 1, and near 1 the sign of C_Q means little. Q is 2.85783 for ²H, −25.58 for ¹⁷O, 772 for ¹¹⁵In, 107 for ⁷¹Ga and 122 for ⁶⁷Zn, in mb (Pyykkö, Mol. Phys. 116, 1328, 2018), the last good to 8%. The cores are frozen, so their polarisation is left out. The atoms described are any H, any hydroxyl's O, the nearest metal to any H on metal and, where electrons are trapped, the nearby metal or pair of metals whose spheres gain most s electrons in r²SCAN. Beside an H, those must also match the metals that hold the electrons in our DFT code. If that leaves no O or no metal, the most changed one is added, which is that within 4 Å whose 1s level the defect moves most, up or down. In, Ga and Zn count as bonded to O within 2.65, 2.35 and 2.5 Å, and to H within 2.45, 2.2 and 2.25, and H to O within 1.3.", "film's_making": "The film is modelled by 8 cubic, periodic and stoichiometric cells of 180 atoms, with no surface and no hydrogen of their own. A learned potential cooled each from a melt, at 10 K/ps from 1,900 to 700 K, at no pressure. r²SCAN relaxed the cells to zero pressure, though a cube keeps a shear stress of about 1 GPa, and aged them: it put a vacancy (neutral, and +2) or a proton at each O, or a hydride beside each metal atom, relaxed, undid that and relaxed again, and kept any form that was over 0.04 eV lower with no O–O or metal–metal bond. A wider search can still find lower ones. A sputtered or ALD film isn't made so, and its structure may differ.", "known_errors": "Against PySCF's r²SCAN with all electrons in 11 small molecules, the gradients at In, Ga and Zn were on average 10 to 12% too small with the usual potentials, and 2 to 4% with semicore ones, which free the next s and p shells. With either they were about 4% too small at O, and 3% too large at H. In four cells of amorphous InGaZnO₄, semicore potentials raised In's by 10%, Ga's by 9% and Zn's by 4%. No value here is corrected for that. In five defects' cells with the usual potentials, a cutoff of 600 eV or four k-points moved an element's in r²SCAN by under 1% on average. No larger cell was tried, and no second code has repeated a film.", "lab_check": "Against seven measured couplings of Zn, Ga and O in crystalline oxides and hydroxides, r²SCAN's median miss was 20%, which misses our bar of 15%, LAK's 20% and HSE06's 18%. r²SCAN's were 20 to 26% too small at three Ga, 43% at the one Zn, and up to 17% too large at three O. With semicore potentials, which we tried afterwards, its median miss was 18%. We found none at In or H, or in a film.", "series": "Quadrupole couplings: oxygen vacancies in amorphous In–Ga oxide (In:Ga = 2:1)", "cell": {"name": "cell 3, site 110, from a later search", "atoms_with_no_defect": "In48 Ga24 O108", "side_Å": 13.19, "film's_density_g/cm³": 6.44}, "charge": "+2", "metals_about_the_vacant_site_in_the_perfect_film": "In4", "atoms_within_4_Å_of_the_defect_or_described_below,_by_their_numbers_in_this_cell,_xyz_in_Å": "the vacant site: 0.00 0.00 0.00; O 128: -1.36 -0.19 -1.59; O 122: 1.33 1.09 -1.40; In 31: 0.68 -1.18 -1.75; In 12: 1.65 1.44 0.67; In 23: -0.89 -1.20 1.80; O 101: 0.70 0.29 2.26; In 4: -1.99 1.44 -0.25; O 129: 1.54 -1.97 0.02; O 108: -0.50 2.36 1.07; O 176: -2.28 0.27 1.51; O 124: -2.01 -2.58 0.48; O 74: 0.62 -2.51 2.49; In 30: -2.57 -2.02 -1.58; O 133: 2.79 -0.99 -2.12; O 177: -0.66 -2.88 -2.19; In 35: -0.65 1.89 3.10; O 142: -1.14 3.25 -1.35; In 27: 0.50 2.61 -2.63; O 112: 3.66 0.82 0.85; O 113: 1.79 3.52 0.37; Ga 69: 1.45 -3.53 1.11", "about_this_form": ["A wider search in r²SCAN has since found a lower form at this site and charge."], "nuclei": [{"nucleus": "¹⁷O of atom 122", "is": "the most changed O within 4 Å", "neighbours_(and_how_many_O_each_metal_has)": "In at 2.12 Å (5 O), In at 2.13 Å (5 O), Ga at 2.20 Å (5 O), In at 2.38 Å (6 O)", "from_the_defect_Å": 2.22, "in_the_perfect_film": "Ga at 1.92 Å (5 O), In at 2.04 Å (5 O), In at 2.13 Å (5 O)", "moved_from_there_Å": 0.58, "in_the_perfect_film_in_r²SCAN": {"C_Q_MHz": 4.73, "η": 0.41}, "C_Q_MHz": {"r²SCAN": -2.9, "LAK": -2.75, "HSE06": -3.07}, "η": {"r²SCAN": 0.45, "LAK": 0.4, "HSE06": 0.48}}, {"nucleus": "¹¹⁵In of atom 23", "is": "the most changed metal within 4 Å", "neighbours": "O at 2.05, 2.11, 2.14, 2.22 and 2.23 Å; nearest metal In at 3.22 Å", "from_the_defect_Å": 2.34, "in_the_perfect_film": "O at 2.06, 2.13, 2.15, 2.23, 2.32 and 2.36 Å; nearest metal In at 3.25 Å", "moved_from_there_Å": 0.2, "in_the_perfect_film_in_r²SCAN": {"C_Q_MHz": 306, "η": 0.58}, "C_Q_MHz": {"r²SCAN": -296, "LAK": -295, "HSE06": -312}, "η": {"r²SCAN": 0.97, "LAK": 0.95, "HSE06": 0.96}}], "other_atoms_within_4_Å": {"columns": "the atom (and its neighbours), its distance from the defect in Å, C_Q in MHz in the perfect film in r²SCAN, the same here in r²SCAN, LAK and HSE06, and η here in r²SCAN", "rows": ["O 128 (In4) 2.10 3.35 -1.70 -1.65 -1.78 0.33", "In 31 (6 O) 2.22 136 214 211 225 0.67", "In 12 (5 O) 2.29 131 107 106 114 0.71", "O 101 (In4) 2.38 3.17 -1.86 -1.76 -1.95 0.28", "In 4 (6 O, was 7 O) 2.47 -150 -160 -158 -168 0.47", "O 129 (In2Ga) 2.50 5.06 4.66 4.30 4.93 0.63", "O 108 (In4, was In3Ga) 2.64 1.55 1.67 1.58 1.73 0.69", "O 176 (In3) 2.75 4.82 4.25 3.97 4.48 0.78", "O 124 (In3Ga) 3.31 1.66 2.12 -2.02 2.24 0.99", "O 74 (In3Ga) 3.59 2.01 1.69 1.63 1.68 0.73", "In 30 (6 O, was 5 O) 3.63 208 211 210 224 0.42", "O 133 (In3Ga) 3.64 -1.40 1.73 1.80 1.68 0.88", "O 177 (In2Ga) 3.67 3.57 3.54 3.36 3.65 0.54", "In 35 (5 O) 3.68 153 -237 -236 -248 0.94", "O 142 (In3Ga) 3.70 1.03 -1.10 -1.06 -1.11 0.90", "In 27 (5 O) 3.74 179 127 124 135 0.75", "O 112 (In3, was In4) 3.84 -3.62 -4.22 -3.93 -4.48 0.56", "O 113 (In2Ga) 3.97 5.84 4.59 4.17 4.87 0.09", "Ga 69 (5 O) 3.98 -16.5 9.5 9.6 9.7 0.42"]}, "run_times": ["r²SCAN ground state, with core levels and field gradients, in VASP, 2 runs (179 to 180 atoms): 529 to 1,109 s each on 16 vCPUs (AMD EPYC, Intel Xeon).", "LAK ground state, with core levels and field gradients, in VASP (179 atoms): 943 s on 16 vCPUs (AMD EPYC).", "HSE06 ground state, with core levels and field gradients, in VASP (179 atoms): 3,432 s on 16 vCPUs (AMD EPYC)."]}